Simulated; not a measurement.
{"defect": "interstitial H", "place": "7.3 Å into the In₀.₅Al₀.₅As from interface 2, the (001) interface of In₀.₅Al₀.₅As under In₀.₅Ga₀.₅As", "stack": "In₀.₅Al₀.₅As on In₀.₅Ga₀.₅As(001)", "series": ["interstitial H in a stack of In₀.₅Al₀.₅As on In₀.₅Ga₀.₅As(001), by its depth at interface 1, the (001) interface of In₀.₅Ga₀.₅As under In₀.₅Al₀.₅As"], "model": "The clean cell has 192 atoms and is 11.8 × 11.8 Å in the plane. It repeats 19 Å of In₀.₅Ga₀.₅As and 16 Å of In₀.₅Al₀.₅As, with no vacuum. The cell is a coherent (001) superlattice of 19 Å of In₀.₅Ga₀.₅As and 16 Å of In₀.₅Al₀.₅As, with InP's r²SCAN lattice constant in the plane (a = 5.907 Å). The In₀.₅Ga₀.₅As is stretched by 0.3%. The In₀.₅Al₀.₅As is stretched by 0.3%. An alloy is ordered, so that each site's four neighbours have their sublattice's mean composition, and its band edges differ somewhat from a random one's. It was built from the ideal lattices, and r²SCAN relaxed its atoms and its period.", "method": "Plane-wave PAW DFT in our DFT code, with waves that fade out about a cutoff of 510 eV and end at 561, the one k-point (¼, ¼, ¼) and 0.01 eV of Gaussian smearing. The meta-GGA r²SCAN and the screened hybrid HSE06 each relaxed all the atoms, at a fixed lattice. The learned potential PET-MAD, which knows no charge, relaxed 72 starts near this site and proposed 28 forms. Rough neutral single points, and then the relaxed states' orbitals, suggested which charges could be stable with the Fermi level between about -0.2 and 1.2 eV on HSE06's scale below. No charge past ±4 was tried, nor past ±2 in a cell that differs from the clean one only by an O atom or an added H. r²SCAN relaxed the likeliest forms, and some that were built by rule, with the charge +1, 0 or −1. In each charge that it held, it also relaxed any new form among the lowest two that another learned potential found from those forms and 32 or more distortions. That search had two rounds, whose starts and forms are counted together, repeats included. The second had more and other distortions, and handed up to twice as many forms to r²SCAN. HSE06 relaxed the lowest of them and further starts, with the charge +1, 0 or −1. Each charge's lowest state was then solved again, in every functional, with a free spin and a search for lower electronic states. A charge counts only if it stays at the defect. Its periodic images are removed by this study's own solution of Komsa and Pasquarello's model, with a Gaussian charge and a fitted dipole between layers of calculated permittivity, lined up at the far atoms. As a check, HSE06 relaxed each state again in a cell of twice the area, without that search. A layer's band edges are calculated apart, in the same functional on a k-mesh, and lined up by the potential at its inner atoms. They are the bulk material's, and lack a thin layer's confinement, though a monolayer's are those of the lone sheet. A crystal's have r²SCAN's shift from spin–orbit coupling, which nothing else has, and a glass's lie in the tails of its bands. No energy has vibrations or temperature.", "known_errors": "Against 10 measured levels of dangling bonds at Si and SiC under SiO₂, HSE06 was 0.58 eV off on average (28% of the gap). That failed our check, as it did no better between like cases than predicting no change. On Si its +1/0 levels were on average 0.31 eV too low (28%), and its 0/−1 levels 0.13 eV too high (12%). On SiC those of a C adatom over a second-layer C, which may not be the measured centre, were 2.01 eV too high (62%). Against 46 measured levels of main-group defects in bulk crystals, placed in the middle of such stacks' channels, HSE06 gave a value for 43, and was 0.13 eV off on average (7% of the gap). That missed our marks, but beat predicting no change between like cases. Against 24 measured levels of transition metals placed likewise, HSE06 was 0.18 eV off on average (13% of the gap). That passed our check. Against 7 measured valence offsets of heterojunctions, HSE06 was 0.12 eV off on average (23% of their size). That missed our marks, but beat predicting no change between like cases. HSE06's isotropic hyperfine couplings were a median of 22% from 9 measured ones. That missed our marks, but beat predicting no change between like cases. This stack's HSE06 barrier for holes from In₀.₅Ga₀.₅As into In₀.₅Al₀.₅As, as a mean over its interfaces, is 0.00 eV (1%) over the median of 2 laboratories' measurements. A 4×4 k-mesh moved r²SCAN's formation energies of seven defects by up to 0.03 eV (about 1%) in a stack on Si that is 12 Å wide, and a Si vacancy's by 0.18 eV (about 5%) in one of 11 Å. The search for forms had one round unless the method says two, and it can miss a lower one, above all in a glass. After one round, a harder search put some charge over 0.1 eV lower in r²SCAN in 18 of 70 random defects, by 0.55 eV on average (19% of those formation energies) and up to 1.3. After two, a third round did so in 8 of 50 others, by 0.47 eV on average (23% of those formation energies) and up to 1.0. A state with fewer than two unpaired electrons had our DFT code's light search for lower electronic states, and its standard one lowered none of 180 such states. In 139 defects, VASP's r²SCAN levels on the same structures differed by 0.02 eV on average (0.8% of the first layer's HSE06 gap).", "notes": ["In charge −1 it lies 5.1 Å into the In₀.₅Al₀.₅As from interface 1, the (001) interface of In₀.₅Ga₀.₅As under In₀.₅Al₀.₅As.", "At a level outside the gap of In₀.₅Ga₀.₅As, one of the two charges would in time give its carrier to those bands. It stays at the defect here, since this thin cell's gap is wider or its own atoms hold it."], "conventions": "Edges, levels and orbitals count from each functional's own valence edge of In₀.₅Ga₀.₅As, where that layer comes nearest to the defect. A formation energy has the Fermi level there, and exchanges atoms with H₂ molecules. Atoms keep their numbers in the clean stack. The near atoms' places count from the defect's centre, with z across the layers. Each is at its periodic image nearest that, so a bond may cross the cell's edge. An IAO charge is an atom's charge in our DFT code's intrinsic atomic orbitals. A distortion includes any shift of whole layers against each other, which so small a cell can exaggerate.", "band_edges_eV": {"HSE06": {"In₀.₅Ga₀.₅As": {"valence": 0.0, "conduction": 0.51}, "In₀.₅Al₀.₅As": {"valence": -0.22, "conduction": 1.11}}, "HISS": {"In₀.₅Ga₀.₅As": {"valence": 0.0, "conduction": 0.83}, "In₀.₅Al₀.₅As": {"valence": -0.24, "conduction": 1.46}}, "TASK": {"In₀.₅Ga₀.₅As": {"valence": 0.0, "conduction": 0.82}, "In₀.₅Al₀.₅As": {"valence": -0.27, "conduction": 1.62}}, "r²SCAN": {"In₀.₅Ga₀.₅As": {"valence": 0.0, "conduction": 0.19}, "In₀.₅Al₀.₅As": {"valence": -0.22, "conduction": 0.85}}, "G₀W₀ from HSE06, in the bulk crystal, on HSE06's scale, with no like correction to the defect's levels": {"known_error": "G₀W₀'s edges aren't shown to be better than the hybrids'. It has no vertex terms or vibrations, its gap of Si is 1.41 eV, or 26% over the 1.12 measured at room temperature, and a start from r²SCAN made seven crystals' gaps 6 to 15% narrower.", "In₀.₅Ga₀.₅As": {"valence": -0.54, "conduction": 0.13}, "In₀.₅Al₀.₅As": {"valence": -0.82, "conduction": 0.78}}}, "lowest held charges as the Fermi level rises through the gap of In₀.₅Ga₀.₅As": {"HSE06": ["+1"], "HISS": ["+1", "−1"], "TASK": ["+1", "−1"], "r²SCAN": ["+1"]}, "charge_transition_levels": [{"charges": "+1/0", "eV": {"HSE06": 1.19, "HISS": 1.33, "TASK": 1.25, "r²SCAN": 0.93}, "against In₀.₅Ga₀.₅As": {"over the conduction edge": ["HSE06", "HISS", "TASK", "r²SCAN"]}, "in_HSE06": {"both_charges_can_be_the_lowest": false, "mass_weighted_distortion_angstrom_root_u": 10.0, "note": "The two charges differ in their bonds, so the distortion and any relaxation energy include that rebonding, which may have a barrier.", "from the edges of In₀.₅Ga₀.₅As, eV": {"over_valence": 1.19, "under_conduction": -0.67}, "from the edges of In₀.₅Al₀.₅As, eV": {"over_valence": 1.41, "under_conduction": -0.08}, "at the fixed atoms of charge 0": {"vertical_level_eV": 0.55, "relaxation_energy_eV": 0.63}, "eV in a cell of twice the area": 1.21}}, {"charges": "+1/−1", "eV": {"HSE06": 0.56, "HISS": 0.76, "TASK": 0.46, "r²SCAN": 0.36}, "against In₀.₅Ga₀.₅As": {"over the conduction edge": ["HSE06", "r²SCAN"], "in the gap": ["HISS", "TASK"]}, "in_HSE06": {"both_charges_can_be_the_lowest": true, "mass_weighted_distortion_angstrom_root_u": 11.0, "note": "The two charges differ in their bonds, so the distortion and any relaxation energy include that rebonding, which may have a barrier.", "from the edges of In₀.₅Ga₀.₅As, eV": {"over_valence": 0.56, "under_conduction": -0.05}, "from the edges of In₀.₅Al₀.₅As, eV": {"over_valence": 0.79, "under_conduction": 0.54}, "eV in a cell of twice the area": 0.56}}, {"charges": "0/−1", "eV": {"HSE06": -0.06, "HISS": 0.19, "TASK": -0.32, "r²SCAN": -0.22}, "against In₀.₅Ga₀.₅As": {"under the valence edge": ["HSE06", "TASK", "r²SCAN"], "in the gap": ["HISS"]}, "in_HSE06": {"both_charges_can_be_the_lowest": false, "mass_weighted_distortion_angstrom_root_u": 10.8, "note": "The two charges differ in their bonds, so the distortion and any relaxation energy include that rebonding, which may have a barrier.", "from the edges of In₀.₅Ga₀.₅As, eV": {"over_valence": -0.06, "under_conduction": 0.57}, "from the edges of In₀.₅Al₀.₅As, eV": {"over_valence": 0.17, "under_conduction": 1.17}, "eV in a cell of twice the area": -0.09}}], "U = E(q+1) + E(q−1) − 2E(q), in eV, by q": {"0": {"HSE06": -1.24, "HISS": -1.14, "TASK": -1.56, "r²SCAN": -1.14}}, "charge_states": [{"charge": "+1", "formation_energy_eV": {"HSE06": 0.73, "HISS": 0.6, "r²SCAN": 0.93}, "in_HSE06": {"net_spin_moment_mu_B": 0, "atoms": [{"atom": "H193", "bonds_angstrom": {"As149": 1.526, "In155": 2.092}, "bond_angles_degrees": [156.8], "iao_charge": -0.04}, {"atom": "As149", "bonds_angstrom": {"H193": 1.526, "Al158": 2.503, "Al141": 2.507, "In140": 2.666}, "bond_angles_degrees": [97.6, 98.4, 110.3, 113.1, 114.5, 119.9], "iao_charge": -0.08, "iao_charge_in_the_clean_stack": -0.3}, {"atom": "In155", "bonds_angstrom": {"H193": 2.092, "As163": 2.567, "As147": 2.568, "As165": 2.592}, "bond_angles_degrees": [81.8, 104.1, 104.8, 115.8, 119.0, 121.0], "iao_charge": 0.36, "iao_charge_in_the_clean_stack": 0.25}], "new_bonds_angstrom": {"As149–H193": 1.53, "In155–H193": 2.09}, "broken_bonds_angstrom": {"As149–In155": 3.55}, "largest_move_of_a_host_atom_angstrom": {"within 5 Å": 0.6, "beyond": 0.08}, "included_correction_for_periodic_images_eV": 0.04, "near_atoms_angstrom": {"As149": [0.32, -0.61, -0.89], "Al158": [-0.92, 0.79, 0.77], "H193": [0.96, -1.58, 0.1], "As166": [0.53, 2.18, 2.22], "As161": [-2.18, -0.76, 2.22], "In140": [2.2, 0.74, -2.21], "As146": [-2.22, 2.23, -0.73], "Al141": [-0.93, -2.29, -2.29], "In155": [2.51, -2.56, 1.1], "As134": [0.53, 2.16, -3.65], "In156": [2.13, 3.66, 0.77], "In172": [2.1, 0.73, 3.74], "Al142": [-0.83, 3.66, -2.21], "As145": [-2.19, -3.72, -0.72], "As129": [-2.23, -0.75, -3.7], "As148": [3.74, 2.2, -0.7], "As165": [0.52, -3.76, 2.25], "As163": [3.8, -0.69, 2.29], "As147": [3.79, -3.78, -0.77]}}, "change of HSE06's formation energy in a cell of twice the area, eV": 0.02, "higher_forms_without_the_electronic_search": {"HSE06": [{"eV_higher": 0.08, "net_spin_moment_mu_B": 0, "new_bonds_angstrom": {"As149–H193": 1.54}, "broken_bonds_angstrom": {"As149–Al158": 3.46}}], "r²SCAN": [{"eV_higher": 0.05, "net_spin_moment_mu_B": 0, "new_bonds_angstrom": {"In155–H193": 2.05, "As165–H193": 1.53}, "broken_bonds_angstrom": {"In155–As165": 3.53}}, {"eV_higher": 0.11, "net_spin_moment_mu_B": 0, "new_bonds_angstrom": {"Al158–H193": 1.91, "As161–H193": 1.55}, "broken_bonds_angstrom": {"Al158–As161": 3.45}}]}}, {"charge": "0", "formation_energy_eV": {"HSE06": 1.92, "HISS": 1.93, "r²SCAN": 1.86}, "in_HSE06": {"net_spin_moment_mu_B": 1, "atoms": [{"atom": "H193", "bonds_angstrom": {"Al158": 1.673, "As149": 1.811}, "bond_angles_degrees": [172.9], "iao_charge": -0.13}, {"atom": "As149", "bonds_angstrom": {"H193": 1.811, "Al141": 2.424, "In155": 2.585, "In140": 2.592}, "bond_angles_degrees": [93.8, 96.7, 106.8, 112.7, 119.6, 119.9], "iao_charge": -0.18, "iao_charge_in_the_clean_stack": -0.3}, {"atom": "Al158", "bonds_angstrom": {"H193": 1.673, "As166": 2.445, "As146": 2.457, "As161": 2.469}, "bond_angles_degrees": [101.6, 102.5, 106.3, 113.3, 113.7, 117.4], "iao_charge": 0.32, "iao_charge_in_the_clean_stack": 0.34}], "new_bonds_angstrom": {"As149–H193": 1.81, "Al158–H193": 1.67}, "broken_bonds_angstrom": {"As149–Al158": 3.48}, "largest_move_of_a_host_atom_angstrom": {"within 5 Å": 0.63, "beyond": 0.15}, "hirshfeld_spins": {"As149": 0.41, "Al158": 0.16, "H193": 0.08}, "hyperfine_couplings_MHz": [{"atom": "As149", "isotope": "As-75", "isotropic": 426.1, "principal_values": [278.0, 282.4, 717.8]}, {"atom": "Al158", "isotope": "Al-27", "isotropic": 337.7, "principal_values": [312.8, 313.1, 387.2]}, {"atom": "H193", "isotope": "H-1", "isotropic": 63.5, "principal_values": [45.6, 45.7, 99.2]}, {"atom": "As133", "isotope": "As-75", "isotropic": 90.7, "principal_values": [86.6, 87.4, 98.1]}], "localised_orbitals": [{"eV": 0.64, "spin": "up", "filling": 1.0, "share_on_the_near_atoms": 0.76, "largest_shares": {"As149": 0.34, "H193": 0.18, "Al158": 0.09}}], "included_correction_for_periodic_images_eV": 0.0, "near_atoms_angstrom": {"H193": [0.0, 0.0, 0.0], "Al158": [-0.97, 0.95, 0.97], "As149": [0.87, -1.16, -1.08], "As146": [-2.22, 2.25, -0.7], "In140": [2.23, 0.7, -2.27], "As161": [-2.23, -0.73, 2.28], "In155": [2.22, -2.35, 0.78], "As166": [0.53, 2.3, 2.34], "Al141": [-0.82, -2.38, -2.32], "As134": [0.53, 2.16, -3.63], "As129": [-2.17, -0.78, -3.64], "In156": [2.12, 3.68, 0.77], "In172": [2.11, 0.72, 3.72], "Al142": [-0.82, 3.66, -2.18], "As165": [0.51, -3.71, 2.23], "As145": [-2.17, -3.71, -0.72], "As148": [3.72, 2.19, -0.71]}}, "change of HSE06's formation energy in a cell of twice the area, eV": 0.05, "higher_forms_without_the_electronic_search": {"HSE06": [{"eV_higher": 0.06, "net_spin_moment_mu_B": 1, "new_bonds_angstrom": {"As165–H193": 1.6}}, {"eV_higher": 0.12, "net_spin_moment_mu_B": 1, "new_bonds_angstrom": {"As149–H193": 1.51}, "broken_bonds_angstrom": {"As149–In155": 3.95}}], "r²SCAN": [{"eV_higher": 0.07, "net_spin_moment_mu_B": 1, "new_bonds_angstrom": {"Al141–H193": 1.66, "As149–H193": 1.84}, "broken_bonds_angstrom": {"Al141–As149": 3.47}}, {"eV_higher": 0.14, "net_spin_moment_mu_B": 1, "new_bonds_angstrom": {"As149–H193": 1.64, "In155–H193": 1.89}, "broken_bonds_angstrom": {"As149–In155": 3.53}}, {"eV_higher": 0.22, "net_spin_moment_mu_B": 1, "new_bonds_angstrom": {"As165–H193": 1.51}, "broken_bonds_angstrom": {"In155–As165": 3.91}}]}}, {"charge": "−1", "formation_energy_eV": {"HSE06": 1.86, "HISS": 2.12, "r²SCAN": 1.64}, "in_HSE06": {"net_spin_moment_mu_B": 0, "atoms": [{"atom": "H193", "bonds_angstrom": {"Al141": 1.823, "Al126": 1.877}, "bond_angles_degrees": [119.6], "iao_charge": -0.25}], "new_bonds_angstrom": {"Al126–H193": 1.88, "Al141–H193": 1.82}, "largest_move_of_a_host_atom_angstrom": {"within 5 Å": 0.55, "beyond": 0.12}, "included_correction_for_periodic_images_eV": 0.04, "near_atoms_angstrom": {"As149": [0.55, -0.72, -0.65], "Al158": [-0.84, 0.73, 0.77], "In140": [2.15, 0.75, -2.11], "In155": [2.12, -2.24, 0.78], "As166": [0.53, 2.2, 2.23], "As146": [-2.2, 2.2, -0.7], "Al141": [-0.59, -1.89, -2.52], "As161": [-2.19, -0.75, 2.23], "H193": [0.33, -0.79, -3.64], "As145": [-2.02, -3.58, -0.83], "As134": [0.54, 2.2, -3.57], "In156": [2.13, 3.67, 0.77], "In172": [2.11, 0.72, 3.7], "Al142": [-0.84, 3.68, -2.17], "As165": [0.52, -3.72, 2.23], "As148": [3.78, 2.23, -0.68], "As129": [-2.45, -0.75, -3.63], "Al126": [-0.61, 0.37, -4.78]}}, "change of HSE06's formation energy in a cell of twice the area, eV": 0.01, "higher_forms_without_the_electronic_search": {"r²SCAN": [{"eV_higher": 0.04, "net_spin_moment_mu_B": 0, "new_bonds_angstrom": {"Al141–H193": 1.69}, "broken_bonds_angstrom": {"As129–Al141": 2.9}}, {"eV_higher": 1.25, "net_spin_moment_mu_B": 0, "new_bonds_angstrom": {"As165–H193": 1.64}}, {"eV_higher": 1.51, "net_spin_moment_mu_B": 0, "new_bonds_angstrom": {"As145–H193": 1.51, "In153–Al160": 3.02, "In153–In170": 3.1, "In153–Al175": 3.0}, "broken_bonds_angstrom": {"As145–In153": 4.22}}, {"eV_higher": 1.54, "net_spin_moment_mu_B": 0, "new_bonds_angstrom": {"In140–In155": 3.15, "Al143–In155": 3.03, "In155–Al160": 3.03, "As165–H193": 1.51}, "broken_bonds_angstrom": {"In155–As165": 4.2}}]}}], "agreement_of_the_functionals": {"formation_energies_of_one_sign": "3 of 3"}, "run_times": ["r²SCAN relaxation in our DFT code (192 atoms): 98 s on 16 vCPUs (AMD EPYC).", "search of the defect's forms with the learned potential PET-MAD, 2 runs (193 atoms): 178 to 230 s each on 16 vCPUs (AMD EPYC).", "r²SCAN single point with a search for lower states in our DFT code (192 atoms): 137 s on 32 vCPUs (AMD EPYC).", "r²SCAN rough single points on the proposed forms in our DFT code, 4 runs (193 atoms): 182 to 300 s each on 16 vCPUs (AMD EPYC 9755).", "r²SCAN relaxation in our DFT code, 25 runs (192 to 193 atoms): 13 to 32 s each on one H100.", "relaxations with a learned potential, and not DFT, 6 runs (193 atoms): 5 to 14 s each on one shared H100.", "r²SCAN single point with a search for lower states in our DFT code, 4 runs (193 atoms): 18 to 26 s each on one H100.", "HSE06 relaxation in our DFT code (192 atoms): 211 s on 32 vCPUs (AMD EPYC).", "HSE06 single point with a search for lower states in our DFT code (192 atoms): 59 s on one H200.", "HSE06 relaxation in our DFT code, 10 runs (193 to 385 atoms): 27 to 148 s each on one H100.", "HSE06 single point with a search for lower states in our DFT code, 4 runs (193 atoms): 64 to 94 s each on one H100.", "HISS single point with a search for lower states in our DFT code, 4 runs (192 to 193 atoms): 80 to 107 s each on one H100.", "TASK single point with a search for lower states in our DFT code, 3 runs (193 atoms): 16 to 25 s each on one H100.", "TASK single point with a search for lower states in our DFT code (192 atoms): 144 s on 32 vCPUs (AMD EPYC)."]}